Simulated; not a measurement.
{"formula": "Ti5NbCo6", "space_group": "Immm", "property": "orbital make-up of the electronic states", "method": {"name": "r²SCAN, with Löwdin's projections of the states", "program": "our DFT code", "known_error": "In our tests on 61 crystals, our DFT code and VASP agreed within 0.05 eV on a centre and 1 point on a share nine times in ten, but another choice of orbitals often changes a share by 10 to 60% of itself, and typically moves a centre by 0.1 eV, or by 0.3 for an early metal's d and 0.7 for a metal's p."}, "notes": ["Our DFT code projects the states on free atoms' orbitals, made orthogonal by Löwdin's method, and our own script averages over energy, so counts and shares are approximate.", "A shell's centre is the mean energy of the middle 80% of its filled states, over all its element's atoms, and its marks are the means around their 10% and 90% points. Its count includes its share of the bonds, so a formally empty shell has one too.", "Energies are from the Fermi level, and states are counted down to −12 eV, or −17 for Ti 3d and Nb 4d. A shell may have gaps between its marks, so its centre is a mean and needn't be a level. Weight in a distant band can pull a mark far out, and the centre too.", "Densities of states are of both spins, and are converged to about 5%, except beside narrow peaks and in dips. Those at the Fermi level are averaged over about 0.1 eV, so beside a steep edge they take in its tail.", "The rest of the states lies in shells that aren't named, such as most elements' outer s, or in no orbital, as between the atoms. Most metals' empty p shells aren't projected on, so their neighbours' counts and shares take in part of that weight.", "The remaining notes are on the crystal's structure and ground state.", "r²SCAN puts the magnetic metals Cr, Fe and Co too low in energy beside many of their compounds, so one that has been made can seem unstable, most of all where that element is among its competing phases.", "r²SCAN can give a metal moments that are too large, or that the real one lacks, and can choose the wrong order."], "structure": {"cell": {"a": 4.242, "b": 6.022, "c": 12.732}, "sites": [["Ti", "2a", 0, 0, 0], ["Ti", "4i", 0, 0, 0.3337], ["Ti", "4j", 0.5, 0, 0.1673], ["Nb", "2d", 0.5, 0, 0.5], ["Co", "4h", 0, 0.2575, 0.5], ["Co", "8l", 0, 0.2467, 0.1686]], "relaxed_in": "r²SCAN", "starting_structure": "a calculated one from the Alexandria database"}, "values": {"filled_shells": {"Ti 3d": {"electrons_per_atom": 2.9, "centre_eV": -2.28, "lower_mark_eV": -4.2, "upper_mark_eV": -0.5}, "Nb 4d": {"electrons_per_atom": 4.5, "centre_eV": -2.57, "lower_mark_eV": -4.5, "upper_mark_eV": -0.4}, "Co 3d": {"electrons_per_atom": 7.8, "centre_eV": -2.62, "lower_mark_eV": -4.0, "upper_mark_eV": -1.4}}, "states_at_the_fermi_level_per_eV_per_atom": 0.68, "mean_states_per_eV_per_atom_in_ranges_from_the_fermi_level": {"−1.5 to 0 eV": 0.76, "−0.3 to 0 eV": 0.63, "0 to 0.3 eV": 0.65, "0 to 1.5 eV": 1.27}, "shares_at_the_fermi_level_percent": {"Ti 3d": 50, "Co 3d": 19, "Nb 4d": 16, "the rest": 15}, "states_at_the_fermi_level_per_eV_per_atom_of_its_element": {"Ti 3d": 0.82, "Nb 4d": 1.34, "Co 3d": 0.26}}, "ground_state": {"method": "r²SCAN", "program": "our DFT code", "energy_above_hull_meV_per_atom": 11, "magnetic_order": "ferromagnetic"}, "notes_on_the_results": {"notes": ["Within 1.5 eV of the Fermi level the density of states, per eV and atom and averaged over about 0.1 eV, is highest (2.73) at +1.25 eV. Within 1.5 eV of the Fermi level it is lowest (0.44) at −0.80 eV."]}, "run_times": {"this_property": ["Our DFT code, r²SCAN single point with density of states (12 atoms, 9×9×9 k-mesh, 16×16×16 k-mesh for the density of states, spin-polarised): 1.9 min on 16 vCPUs (AMD EPYC)."]}}